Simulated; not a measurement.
{"formula": "AgTe3", "space_group": "Im-3m", "property": "relaxed structure and formation energy", "method": {"name": "r²SCAN+rVV10", "program": "dft", "known_error": "On compounds with a large volume per atom in our tests, it missed measured formation enthalpies by 0.06 eV per atom and volumes by 1.7% on average. Its competing phases and elements may have used any of our builds. Put on one zero, their energies agreed within 0.13 meV per atom in nine of ten, but about one magnetic run in fifty ended in another state."}, "notes": ["A learned potential took the relaxation's first steps, and DFT finished it. No distortion of lower symmetry was looked for, except any that an order of spins or orbitals brings, so the crystal may be unstable against one.", "The values with spin–orbit coupling rest on a further run, with no atom moved. All the others leave it out.", "The hull is built from a list of measured and predicted phases of these elements, in the same method. Most of those were relaxed by a learned potential and then loosely by DFT, which in a few left the potential's cell as it was.", "In our tests the cohesive energies of 22 transition metals missed by 0.4 eV per atom on average, and a compound carries its elements' errors in proportion.", "The states at the Fermi level are averaged over about 0.1 eV.", "The measured crystal that matches it was made under high pressure, and may be only metastable at normal pressure.", "The formation energy is relative to fcc Ag and trigonal Te."], "structure": {"cell": {"a": 6.074}, "sites": [["Ag", "2a", 0, 0, 0], ["Te", "6b", 0, 0.5, 0.5]], "relaxed_in": "r²SCAN+rVV10", "before_relaxation": {"source": "a measured one from the Crystallography Open Database", "space_group": "R3m", "cell": {"a": 8.645, "c": 5.272}, "sites": [["Ag", "3a", 0, 0, 0], ["Te", "9b", 0.1661, 0.8339, 0.3254]]}}, "values": {"formation_energy_eV_per_atom": -0.02, "energy_above_hull_meV_per_atom": 11, "cohesive_energy_eV_per_atom": 2.69, "band_gap_eV": 0.0, "states_at_fermi_level_per_eV_per_atom": 0.61, "unenhanced_sommerfeld_coefficient_mJ_per_K2_per_mol_of_atoms": 1.44, "density_g_per_cm3": 7.27, "volume_Å3_per_atom": 28.02, "magnetic_order": "none", "formation_energy_with_spin_orbit_eV_per_atom": -0.017, "band_gap_with_spin_orbit_eV": 0.0, "states_at_fermi_level_with_spin_orbit_per_eV_per_atom": 0.57, "dimensions_of_bonding": 3, "is_polar": false, "nearest_neighbours_Å": {"Ag–Te": 3.04}, "neighbours": {"Ag": "6 Te at 3.04 Å [AgTe₆ octahedron]", "Te": "2 Ag at 3.04 Å and 4 Te at 3.04 Å"}, "lowest_mixture_of_other_formulas": [{"formula": "Te", "share_of_atoms": 0.625}, {"formula": "Ag2Te", "space_group": "P2_1/c", "share_of_atoms": 0.375, "formation_energy_eV_per_atom": -0.081, "structure_is_from": "the Materials Project"}], "energy_above_that_mixture_meV_per_atom": 11}, "measured": ["Measured at an unlisted temperature, in space group R3m: a = 8.645 Å and c = 5.272 Å (Angewandte Chemie (German Edition) 94, 717, 1982; COD 1509559). That crystal was made under high pressure. The relaxed volume is 1.5% smaller. The relaxed crystal is more symmetric than the measured one: its cell's shape differs by strains of up to 0.3%, and its atoms are displaced by up to 0.03 Å.", "Measured on AgTe3 (phase not stated): band gap 0 eV (a metal, no gap).", "Measured on AgTe3 (R3m): volume 28.44 Å³/atom (diffraction)."], "notes_on_the_results": {"notes": ["The crystal's relaxation began in space group R3m with 4 atoms in the primitive cell, and ended within 0.03 Å of the higher symmetry of space group Im-3m.", "Through its 6 Te, Ag shares corners with 6 Ag (Ag–Te–Ag 180°).", "Learned potentials relaxed some other structures of this formula and put them higher, and DFT didn't calculate them. The nearest is in space group P4/mmm, and is estimated to lie about 90 meV per atom higher.", "The relaxed crystal is itself among the listed phases, one from the Materials Project, and the Materials Project or the COD lists a sample in its space group.", "No lower state came from starting with parallel spins."]}, "run_times": {"relaxation_and_ground_state": ["r²SCAN+rVV10 single point, 4 runs (4 atoms): from 7 s (7×7×7 k-mesh, light settings) to 18 s (5×5×5 k-mesh, spin-polarised) on 4 vCPUs, summing to 47 s.", "r²SCAN+rVV10 relaxation (4 atoms, 7×7×7 k-mesh, 6 steps): 18 s on 4 vCPUs (AMD EPYC).", "r²SCAN+rVV10 relaxation (4 atoms, 13×13×13 k-mesh, 4 steps): 14 s on 16 vCPUs (AMD EPYC).", "r²SCAN+rVV10 single point with band energies (4 atoms, 8×8×8 k-mesh, bands at 249 k-points): 24 s on 4 vCPUs (AMD EPYC).", "r²SCAN+rVV10 single point with density of states (4 atoms, 11×11×11 k-mesh): 23 s on 4 vCPUs (AMD EPYC).", "r²SCAN+rVV10+SOC single point with density of states (4 atoms, 11×11×11 k-mesh): 18 s on 16 vCPUs (AMD EPYC).", "Together these used 16 vCPU-minutes."]}}